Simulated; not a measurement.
{"formula": "Ca5Cr3O12Cl", "space_group": "P6_3", "property": "magnetic ground state among collinear orders", "method": {"name": "r²SCAN+U (U = 1 eV on Cr)", "program": "dft", "known_error": "On oxides and halides with a U in our tests, it told rightly whether a magnet has a net moment or is an antiferromagnet in 158 of 184, missed measured ordered moments by 0.3 μB on average, and gave an order to 10 of 11 that really have none. Its competing phases and elements may have used any of our builds. Put on one zero, their energies agreed within 0.13 meV per atom in nine of ten, but about one magnetic run in fifty ended in another state."}, "notes": ["The moments are spins alone, and a site's is that within a sphere whose radius is about 0.4 of its atom's shortest bond."], "caution": "Some of these results are doubtful; see the notes after them.", "structure": {"cell": {"a": 10.174, "c": 6.709}, "sites": [["Ca", "2b", "1/3", "2/3", 0], ["Ca", "2b", "1/3", "2/3", 0.4986], ["Ca", "6c", 0.0336, 0.2778, 0.75], ["Cr", "6c", 0.0302, 0.6187, 0.7531], ["Cl", "2a", 0, 0, 0.3535], ["O", "6c", 0.0854, 0.7403, 0.5562], ["O", "6c", 0.0933, 0.7363, 0.9525], ["O", "6c", 0.1439, 0.5372, 0.7472], ["O", "6c", 0.1509, 0.5208, 0.2507]], "relaxed_in": "r²SCAN+U (U = 1 eV on Cr)", "starting_structure": "a calculated one from the Materials Project"}, "values": {"magnetic_order": "ferrimagnetic", "kind_of_order_is_decided_in_this_method": false, "net_moment_μB_per_formula_unit": 1.0, "magnetisation_T": 0.039, "site_moments_μB": {"Cr": [0.77, -0.76]}, "list_of_orders": [{"order": "spins opposed in 2/3 of the Cr–Cr pairs at 4.00 Å, 2/3 at 4.97 Å and 2/3 at 5.84 Å", "energy_meV_per_magnetic_atom": -0.6}, {"order": "the ground state's order (spins opposed in none of the Cr–Cr pairs at 4.00 Å, 2/3 at 4.97 Å and 2/3 at 5.84 Å)", "energy_meV_per_magnetic_atom": -0.5}, {"order": "spins opposed in half of the Cr–Cr pairs at 4.00 Å, 2/3 at 4.97 Å and 1/3 at 5.84 Å", "energy_meV_per_magnetic_atom": -0.4}, {"order": "spins opposed in half of the Cr–Cr pairs at 4.00 Å, 2/3 at 4.97 Å and 2/3 at 5.84 Å", "energy_meV_per_magnetic_atom": -0.4}, {"order": "spins opposed in all of the Cr–Cr pairs at 4.00 Å, 2/3 at 4.97 Å and 2/3 at 5.84 Å", "energy_meV_per_magnetic_atom": -0.1}, {"order": "parallel spins", "energy_meV_per_magnetic_atom": 0}]}, "ground_state": {"method": "r²SCAN+U", "program": "dft", "energy_above_hull_meV_per_atom": 3}, "notes_on_the_results": {"notes": ["By their coarse meshes of k-points, the list's energies can be several meV off.", "The lowest orders that were compared lie within 1 meV per magnetic atom of each other, so in this method the crystal would order only below about 10 K, if at all, unless other pairs of spins couple more strongly.", "The crystal's relaxation began in space group P6_3/m with 42 atoms in the primitive cell, and didn't keep that symmetry.", "The magnetic order is undecided, since the lowest states are too close to rank with confidence. One of them has opposed spins and no net moment, and the values are for another. Spins are parallel out to 4.00 Å, and opposed in 2/3 of the Cr–Cr pairs at 4.97 Å and in 2/3 at 5.25 Å.", "This is the lowest state found from 14 collinear starts. The list's distances and energies, per Cr, are from rougher runs with fewer k-points, on the structure relaxed from parallel spins. With the full k-points, and relaxed only where that promised a gain, this state lies 0.5 meV per Cr below parallel spins. Relaxing this order promised next to no gain, so its structure is the one to which the parallel start relaxed. In the rougher runs, an opposed order at +0.8 meV per Cr has a gap in r²SCAN+U that is 0.12 eV wider than parallel spins'. The list leaves out further states, from −0.3 up.", "The electrons with a U may settle in several states, and this is the lowest that a search found in this cell.", "In our tests on oxides of tetravalent or pentavalent Cr, so narrow a gap in r²SCAN with a U was typically a quarter of HSE06's. So it may be several times too narrow, though the only one that we could set against measurement was too wide."]}}